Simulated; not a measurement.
{"formula": "ScHfAl", "space_group": "P6_3/mmc", "property": "magnetic ground state among collinear orders", "method": {"name": "r²SCAN", "program": "dft", "known_error": "On metals with no moment on V to Ni or in an f shell in our tests, it told rightly whether a magnet has a net moment or is an antiferromagnet in 4 of 7, gave moments to 7 of 18 that have no magnetic order, and made weak magnets' moments several times too large. Its competing phases and elements may have used any of our builds. Put on one zero, their energies agreed within 0.13 meV per atom in nine of ten, but about one magnetic run in fifty ended in another state."}, "notes": ["The moments are spins alone, and a site's is that within a sphere whose radius is about 0.4 of its atom's shortest bond.", "The values with spin–orbit coupling rest on a further run, with no atom moved and the spins started along c. All the others leave it out."], "caution": "Some of these results are doubtful; see the notes after them.", "structure": {"cell": {"a": 4.84, "c": 6.024}, "sites": [["Sc", "2c", "1/3", "2/3", 0.25], ["Hf", "2a", 0, 0, 0], ["Al", "2d", "1/3", "2/3", 0.75]], "relaxed_in": "r²SCAN", "starting_structure": "a calculated one from the Alexandria database"}, "values": {"magnetic_order": "antiferromagnetic", "kind_of_order_is_decided_in_this_method": true, "net_moment_μB_per_formula_unit": 0.0, "site_moments_μB": {"Hf": [0.31, -0.31]}, "with_spin_orbit": {"sizes_of_spin_moments_μB": {"Hf": 0.27}}, "without_it_on_the_same_k_points": {"sizes_of_spin_moments_μB": {"Hf": 0.28}}, "list_of_orders": [{"order": "the ground state's order (spins opposed in all of the Hf–Hf pairs at 3.01 Å)", "energy_meV_per_magnetic_atom": -7.0}, {"order": "no moments", "energy_meV_per_magnetic_atom": 0}]}, "ground_state": {"method": "r²SCAN", "program": "dft", "energy_above_hull_meV_per_atom": 60}, "notes_on_the_results": {"notes": ["By their coarse meshes of k-points, the list's energies can be several meV off.", "Spins are opposed in all of the Hf–Hf pairs at 3.01 Å. The spins form alternating (102) layers, 2.4 Å apart. Only some starts reach its moments, and DFT often gives such a metal moments that the real one lacks, so this one's may not be real.", "This is the lowest state found from eight collinear starts. The list's distances and energies, per Hf, are from rougher runs with fewer k-points, on the structure relaxed from parallel spins. With the two compared states relaxed and with the full k-points, this state lies 7.8 meV per Hf below the state without moments."]}}